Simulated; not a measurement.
{"formula": "C9H6FeO8", "space_group": "P-1", "property": "effective masses", "method": {"name": "r²SCAN+rVV10 without spin–orbit coupling or phonons, as the bare bands' conductivity masses, averaged over each edge's carriers at 300 K", "program": "The DFT code and BoltzTraP2 26.3.1"}, "notes": ["A carrier's mass is the harmonic mean over directions.", "The distance to the next band is the least at one k-point, among the states within 0.1 eV of the edge.", "A density-of-states mass gives the effective density of states at 300 K, and can lie under the conductivity mass where a band isn't parabolic.", "Values are capped at 50 mₑ. A heavier mass is only rough, and the interpolation's noise can make it far too light.", "Coordinates of k are in the reciprocal axes of the conventional cell.", "The remaining notes are on the crystal's structure and ground state.", "In a crystal of molecules, the gap in r²SCAN+rVV10 was typically 35 to 45% narrower than by G₀W₀ in our tests."], "values": {"electron_mass_mₑ": 42, "electron_masses_by_direction_mₑ": {"at 16° from [011]": 27, "at 16° from [1−10]": 50, "at 19° from [11−1]": "over 50"}, "electron_density_of_states_mass_mₑ": 14, "effective_density_of_conduction_states_at_300_K_per_cm3": 1.3e+21, "conduction_bottom_at": "zone-boundary point k = (0.5, 0.5, 0)", "distance_to_the_next_conduction_band_eV": 0.02, "hole_mass_mₑ": 15, "hole_masses_by_direction_mₑ": {"at 22° from [101]": 7.7, "at 27° from [1−1−1]": 16, "at 19° from [11−1]": "over 50"}, "hole_density_of_states_mass_mₑ": 12, "effective_density_of_valence_states_at_300_K_per_cm3": 1.1e+21, "valence_top_at": "Γ", "distance_to_the_next_valence_band_eV": 0.04}, "structure": {"cell": {"a": 6.255, "b": 8.768, "c": 10.571, "alpha": 86.94, "beta": 89.04, "gamma": 68.75}, "sites": [["Fe", "2i", 0.159, 0.2203, 0.321], ["H", "2i", 0.0518, 0.8096, 0.0674], ["H", "2i", 0.1286, 0.1616, 0.7961], ["H", "2i", 0.2064, 0.0139, 0.9265], ["H", "2i", 0.401, 0.5658, 0.1118], ["H", "2i", 0.4478, 0.5921, 0.2765], ["H", "2i", 0.4895, 0.2852, 0.8438], ["C", "2i", -0.002, 0.7896, 0.5363], ["C", "2i", 0.0459, 0.8825, 0.7553], ["C", "2i", 0.0641, 0.1008, 0.8719], ["C", "2i", 0.0898, 0.5544, 0.7143], ["C", "2i", 0.2488, 0.5262, 0.8322], ["C", "2i", 0.2597, 0.2362, 0.161], ["C", "2i", 0.3244, 0.3249, 0.3921], ["C", "2i", 0.3807, 0.0223, 0.3498], ["C", "2i", 0.4891, 0.4083, 0.8201], ["O", "2i", 0.072, 0.9831, 0.1817], ["O", "2i", 0.0979, 0.8025, 0.4479], ["O", "2i", 0.11, 0.4344, 0.6579], ["O", "2i", 0.1629, 0.5862, 0.9296], ["O", "2i", 0.2531, 0.834, 0.7462], ["O", "2i", 0.3427, 0.2315, 0.0639], ["O", "2i", 0.4249, 0.3914, 0.4391], ["O", "2i", 0.4749, 0.1005, 0.63]], "relaxed_in": "r²SCAN+rVV10", "starting_structure": "a measured one from the Crystallography Open Database"}, "ground_state": {"method": "r²SCAN+rVV10", "program": "dft", "energy_above_hull_meV_per_atom": 334, "magnetic_order": "none"}, "notes_on_the_results": {"notes": ["Electrons, whose edge lies at the zone-boundary point k = (0.5, 0.5, 0): 27.2 mₑ at 16° from [011], 49.6 at 16° from [1−10] and 72 at 19° from [11−1], with a harmonic mean of 42.4. Their density-of-states mass, with all bands and valleys, is 13.8 mₑ. At the edge's own wavevector, the next band lies 0.11 eV higher. Among the states within 0.1 eV of the edge, that vertical distance falls to about 0.02 eV.", "Holes, whose edge lies at Γ: 7.72 mₑ at 22° from [101], 15.8 at 27° from [1−1−1] and 380 at 19° from [11−1], with a harmonic mean of 15.4. Their density-of-states mass, with all bands and valleys, is 12.3 mₑ. At the edge's own wavevector, the next band lies 0.12 eV lower. Among the states within 0.1 eV of the edge, that vertical distance falls to about 0.04 eV."], "on_the_method": {"known_error": "We have no test on crystals of molecules or on bands as narrow as its electrons' and holes', whose masses depend strongly on the functional, and whose real carriers often hop as small polarons."}}, "run_times": {"this_property": ["r²SCAN+rVV10 single point with band energies, 5 runs (48 atoms, 24 k-points): from 10 s (bands at 1 k-point) to 55 s (bands at 320 k-points) on 16 vCPUs (AMD EPYC), summing to 2.8 min.", "BoltzTraP2, band interpolation and Boltzmann transport (48 atoms, 4 bands, 280 irreducible k-points): 2 s on 4 vCPUs (AMD EPYC).", "Together these used 45 vCPU-minutes."]}}